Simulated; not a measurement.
{"formula": "Sr2ScGaS5", "space_group": "Cmc2_1", "property": "point defect", "of": {"defect": "La on Sr's site", "site": ["Sr", "4a", 0, 0.1299, 0.3634]}, "method": {"name": "HSE06 supercell at one k-point, with the atoms held where r²SCAN left them after a search in PBEsol, and corrected for its size", "program": "VASP 6.6.1, with our DFT code for the band gap and the permittivities, and pydefect 0.10.1 for the correction"}, "notes": ["Charges from +1 to −1 were calculated, in a supercell of 54 atoms whose images lie 10.5 Å apart. There, at one mean-value k-point, away from Γ, VASP relaxed eleven defect structures with PBEsol, and then, with r²SCAN, the best at each charge that the defect held. A relaxation stops, often at its first step in the second functional, once it is predicted to gain under 4 meV more in the first or 8 meV in the second, and that gain is counted. One that runs out of steps may have up to 50 meV left. The size correction (after Kumagai and Oba) uses a static permittivity of 12.9 to 14.4 by axis. Of two sites it is on the one that is lowest at a charge of +1, by 0.04 eV in PBEsol. Its other charges were started only there, and on another site its levels may differ.", "Only the nearest neighbours are listed, so longer bonds may be left out.", "The remaining notes are on the crystal's structure and ground state.", "The gap in r²SCAN is typically 20 to 30% too narrow, by our tests."], "caution": "Some of these results are doubtful; see the notes after them.", "values": {"host_band_gap_eV": 2.93, "stable_charges": [1, 0], "further_charges_may_be_stable": true, "transition_levels": [{"charges": "+1/0", "above_valence_band_eV": 2.88, "below_conduction_band_eV": 0.05, "kind": "shallow donor"}]}, "structure": {"cell": {"a": 3.861, "b": 17.436, "c": 12.265}, "sites": [["Sr", "4a", 0, 0.1177, 0], ["Sr", "4a", 0, 0.1299, 0.3634], ["Sc", "4a", 0, 0.2101, 0.6566], ["Ga", "4a", 0, 0.4404, 0.2476], ["S", "4a", 0, 0.0502, 0.6421], ["S", "4a", 0, 0.2919, 0.0191], ["S", "4a", 0, 0.3131, 0.3046], ["S", "4a", 0, 0.3509, 0.678], ["S", "4a", 0, 0.4989, 0.9062]], "relaxed_in": "r²SCAN", "starting_structure": "a calculated one from the Alexandria database"}, "ground_state": {"method": "r²SCAN", "program": "our DFT code", "energy_above_hull_meV_per_atom": 13, "magnetic_order": "none"}, "notes_on_the_results": {"notes": ["VASP then ran HSE06 on two of the defect's structures and on the perfect cell, with the atoms held. Those are the states that were stable in r²SCAN or might become so, with any other spin that lay lowest in PBEsol but that neither of the two could hold, and the hybrid hasn't tested any other charge. The valence-band top is the perfect cell's highest level, moved by r²SCAN's step from its k-point to the true top, and the gap of 2.9 eV is HSE06's by our DFT code.", "As the Fermi level rises through the gap, the defect's charge goes from +1 to 0. (+1/0) is shallow: no deeper state of its electron was found, and a hydrogen-like model with a calculated band mass of 0.62 free-electron masses binds it by roughly 0.047 eV. No negative state was found to be stable in the gap (but no starting structure put a second electron into the first one's distortion).", "Counting from the valence-band top, the study from r²SCAN's energies, in the same gap, has (+1/0) at 2.80 eV. That study's energy at a charge of 0 isn't plain r²SCAN's, whose self-interaction tends to spread a carrier. The trapped electron's energy is taken from its orbital, as calculated in the same structure without that carrier.", "At a charge of +1, it has 7 S at 2.93 to 3.24 Å, where Sr had 7 S at 3.00 to 3.27 Å.", "At a charge of 0, HSE06 leaves a force of 0.9 eV/Å, net of any in the perfect cell, on an atom of a localised state that misses being stable by 0.13 eV, so that state might gain up to some tenths of an eV by relaxing.", "Where La has a partly filled d or f shell, its levels are less sure, since its structures and spins come from semilocal functionals, and a hybrid too can misplace such a shell. At a charge of −1 the extra electrons spread widely from each of the search's usual starting structures that settled in PBEsol, whose conduction band lies too low. So four distorted starting structures were relaxed again at a k-point where that band lies 0.53 eV higher. None gave a settled structure with those electrons localised in the gap. A DX centre isn't ruled out.", "A shallow level's depth isn't the hybrid's own, since the model takes its mass and permittivity from the study in r²SCAN. HSE06 often makes so wide a gap too narrow, by a few tenths of an eV or, in the widest, by over 2 eV, so levels may lie further from one edge or both than is given, and one just inside the true gap may be missed."], "on_the_method": {"known_error": "Twenty donors' levels were 0.13 eV from measured ones on average, but the eight deeper than 0.1 eV were 0.3 off and the worst 1.2."}}, "run_times": {"this_property": ["Our DFT code, r²SCAN single point (18 atoms, 24 k-points): 8 s on 4 vCPUs (AMD EPYC).", "Our DFT code, HSE06 single point (18 atoms, 24 k-points): 2.7 min on 16 vCPUs (Intel Xeon).", "Our DFT code, r²SCAN single point with band energies (18 atoms, 81 k-points, bands at 4 k-points): 87 s on 4 vCPUs (Intel Xeon).", "Our DFT code, r²SCAN DFPT Γ-point phonons, permittivity and Born charges with their ground state (18 atoms, 40 k-points, further k-points of its own for the field's response): 88 s on 16 vCPUs (AMD EPYC).", "pydefect, finite-size charge corrections, 19 runs: 2 to 3 s each on 4 vCPUs (AMD EPYC), summing to 46 s.", "Its runs, timed or not, include those on the perfect crystal, and the semilocal search for the defect's structures."]}}